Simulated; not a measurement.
{"formula": "Hf5FeZn4", "space_group": "P4/mmm", "property": "Bader charges", "method": {"name": "r²SCAN, with Bader's analysis of the density", "program": "our DFT code", "known_error": "In our tests on over 100 crystals, our DFT code's and VASP's mean charges of an element differed by 0.01 e in the median, and by about 0.3 e at most, in perchlorates, where our DFT code's match a calculation with all the electrons."}, "notes": ["Sites are numbered by element in the order of the structure's list, and are given only where an element's atoms differ by 0.05 e or more.", "A Bader charge is not an oxidation state: in a salt it's usually smaller, and in an alloy it also counts how the atoms share the space.", "Our own script averages the atoms' charges, and gives any maximum of the density on a bond between two like atoms of a non-metal or metalloid to those atoms.", "Electrons between the atoms, as in an electride, count as an atom's unless the density has a maximum there.", "The values leave out spin–orbit coupling.", "The remaining notes are on the crystal's structure and ground state.", "r²SCAN puts the magnetic metals Cr, Fe and Co too low in energy beside many of their compounds, so one that has been made can seem unstable, most of all where that element is among its competing phases.", "r²SCAN can give a metal moments that are too large, or that the real one lacks, and can choose the wrong order."], "caution": "The crystal's structure or ground state is in some doubt; see the notes after the results.", "structure": {"cell": {"a": 3.254, "c": 16.353}, "sites": [["Hf", "1a", 0, 0, 0], ["Hf", "2g", 0, 0, 0.2028], ["Hf", "2g", 0, 0, 0.4077], ["Fe", "1d", 0.5, 0.5, 0.5], ["Zn", "2h", 0.5, 0.5, 0.1011], ["Zn", "2h", 0.5, 0.5, 0.3044]], "relaxed_in": "r²SCAN", "starting_structure": "a calculated one from the Alexandria database"}, "values": {"mean_charges_e": {"Hf": 1.13, "Fe": -1.34, "Zn": -1.08}, "charges_of_unlike_sites_e": {"Hf1": 1.07, "Hf2": 1.09, "Hf3": 1.21}, "mean_basin_volumes_Å3": {"Hf": 16.1, "Fe": 18.1, "Zn": 18.7}}, "ground_state": {"method": "r²SCAN", "program": "our DFT code", "energy_above_hull_meV_per_atom": 15, "magnetic_order": "ferromagnetic", "kind_of_order_is_decided_in_this_method": false}, "notes_on_the_results": {"notes": ["The remaining notes are on the crystal's structure and ground state.", "The magnetic order is undecided, since the lowest states are too close to rank with confidence."]}, "run_times": {"this_property": ["Our DFT code, r²SCAN single point with Bader charges (10 atoms, 484 k-points, spin-polarised): 3.0 min on 4 vCPUs (Intel Xeon)."]}}